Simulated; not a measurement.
{"formula": "NiSeO2", "space_group": "Pm", "property": "electric field gradients and quadrupole couplings", "method": {"name": "r²SCAN+U (U = 2.4 eV on Ni)", "program": "our DFT code", "known_error": "In our tests on 74 crystals, none a known magnet or with a U, 83 quadrupole couplings lay typically 10% from the measured ones, but small ones can be far off, and in four salts with nearly degenerate d orbitals Fe's Mössbauer splittings were mostly 1.6 to 3 times too large."}, "notes": ["The gradients are for atoms at rest. Vzz is the tensor's principal value of largest size. A coupling is the size of eQVzz/h, for the isotope's tabulated quadrupole moment Q (Stone, IAEA, INDC(NDS)-0833, 2021). A site's number counts its element's sites in the structure's order.", "The gradients are those of the magnetic state, whose order, uneven filling of the orbitals or slight distortion can give a site a gradient or an asymmetry that the structure's symmetry forbids. Where it makes a site's atoms differ, the largest is given. An NQR line leaves out the hyperfine field of that order, which would split it.", "The remaining notes are on the crystal's structure and ground state.", "r²SCAN+U can choose the wrong magnetic order, or give one to a crystal that really has none."], "caution": "Some of these results are doubtful; see the notes after them.", "values": {"sites": {"Ni1": {"Vzz_1e21_V_per_m2": -6.23, "asymmetry": 0.02, "isotope": "61Ni", "quadrupole_coupling_size_MHz": 24.4, "highest_NQR_line_MHz": 12.2}, "Ni2": {"Vzz_1e21_V_per_m2": 15.0, "asymmetry": 0.19, "isotope": "61Ni", "quadrupole_coupling_size_MHz": 58.8, "highest_NQR_line_MHz": 29.6}, "Se1": {"Vzz_1e21_V_per_m2": 30.1, "asymmetry": 0.39}, "Se2": {"Vzz_1e21_V_per_m2": -39.7, "asymmetry": 0.78}, "O1": {"Vzz_1e21_V_per_m2": -3.69, "asymmetry": 0.11, "Vzz_axis": "at 81° to its shortest bond (to Ni)", "isotope": "17O", "quadrupole_coupling_size_MHz": 2.29, "highest_NQR_line_MHz": 0.684}, "O2": {"Vzz_1e21_V_per_m2": 16.5, "asymmetry": 0.09, "Vzz_axis": "towards a neighbouring Se", "isotope": "17O", "quadrupole_coupling_size_MHz": 10.2, "highest_NQR_line_MHz": 3.07}, "O3": {"Vzz_1e21_V_per_m2": 15.0, "asymmetry": 0.07, "Vzz_axis": "towards a neighbouring Se", "isotope": "17O", "quadrupole_coupling_size_MHz": 9.3, "highest_NQR_line_MHz": 2.79}, "O4": {"Vzz_1e21_V_per_m2": 14.6, "asymmetry": 0.31, "Vzz_axis": "towards a neighbouring Se", "isotope": "17O", "quadrupole_coupling_size_MHz": 9.06, "highest_NQR_line_MHz": 2.67}}}, "structure": {"cell": {"a": 5.593, "b": 3.027, "c": 6.754, "beta": 110.89}, "sites": [["Ni", "1a", 0, 0, 0], ["Ni", "1b", 0.3822, 0.5, 0.3575], ["Se", "1a", 0.753, 0, 0.4288], ["Se", "1b", 0.4285, 0.5, 0.8339], ["O", "1a", 0.1626, 0, 0.3117], ["O", "1a", 0.9429, 0, 0.6882], ["O", "1b", 0.281, 0.5, 0.0241], ["O", "1b", 0.7481, 0.5, 0.9881]], "relaxed_in": "r²SCAN+U (U = 2.4 eV on Ni)", "starting_structure": "a calculated one from the Alexandria database"}, "ground_state": {"method": "r²SCAN+U", "program": "our DFT code", "energy_above_hull_meV_per_atom": 328, "magnetic_order": "antiferromagnetic"}, "notes_on_the_results": {"notes": ["By Löwdin's projections, O2's p orbital along the axis of Vzz holds 1.38 electrons, and the two across it 1.80 each on average; O3's p orbital along the axis of Vzz holds 1.40 electrons, and the two across it 1.81 each on average; O4's p orbital along the axis of Vzz holds 1.40 electrons, and the two across it 1.80 each on average. These counts move charge from anions to cations, so they compare only between sites with like neighbours, and to about 0.03 electron. In our tests such counts followed large changes of a gradient, but not always those of about 10%.", "The gradient at Ni1 and Ni2 is less sure than the known error says. In our repeats of gradients over 0.3 × 10²¹ V/m² that passed our other checks, our DFT code's and VASP's sizes differed by over a quarter at 17 of 48 sites of Ni and 12 of 44 of Ir, against 4% of all others.", "At Ni1, Ni2, Se1 and Se2, a coarser mesh of k-points may change the gradient by up to a quarter, or by 0.04 × 10²¹ V/m² where it is small.", "The remaining notes are on the crystal's structure and ground state.", "The electrons with a U may settle in several states, and this is the lowest that a search found in this cell.", "The crystal comes out as a metal with its U, which suits insulators: a U favours moments, and an order of charges or orbitals that would open a gap can be missed."]}, "run_times": {"this_property": ["Our DFT code, r²SCAN+U single point with electric field gradients, 2 runs (16 atoms, spin-polarised): 2.0 min (420 k-points) and 4.2 min (900 k-points) on 16 vCPUs (AMD EPYC).", "Our DFT code, r²SCAN+U single point (16 atoms, 432 k-points, spin-polarised): 2.6 min on 16 vCPUs (AMD EPYC).", "Together these used 2.3 vCPU-hours."]}}